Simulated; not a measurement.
{"formula": "Ca7Mg2N6", "space_group": "C2/m", "property": "lattice thermal conductivity", "of": {"temperature_K": 600}, "method": {"name": "the phonons' Boltzmann equation with three-phonon, four-phonon and isotope scattering, and wave-like tunnelling between branches, on forces from r²SCAN", "program": "The DFT code, phono3py 4.13 and FourPhonon 1.3, with our own scripts for the force constants", "known_error": "In our tests near 300 K, some in PBEsol, crystals that were too anharmonic for this method or had imaginary modes came out at 0.3 to 4 times the measured value."}, "notes": ["Ca and Mg are ordered here on sites with like surroundings, over which a real sample may mix them at random. The conductivity is the ordered model's. Scattering by disorder is left out, so the disordered alloy's may be several times lower, above all where it mixes unlike masses.", "An element's sites are numbered in the order in which the structure lists them.", "Wavevectors q are in the reciprocal axes of the conventional cell. After ≡ comes the shortest equivalent one.", "The remaining notes are on the crystal's structure and ground state.", "The gap in r²SCAN is typically 20 to 30% too narrow, by our tests."], "caution": "Some of these results are doubtful; see the notes after them.", "values": {"conductivity_W_per_m_K": null}, "structure": {"cell": {"a": 6.076, "b": 12.546, "c": 6.393, "beta": 94.23}, "sites": [["Ca", "2a", 0, 0, 0], ["Ca", "4h", 0, 0.123, 0.5], ["Ca", "8j", 0.1515, 0.328, 0.8261], ["Mg", "4i", 0.3786, 0, 0.6721], ["N", "4i", 0.2568, 0, 0.3416], ["N", "8j", 0.2412, 0.3554, 0.1966]], "relaxed_in": "r²SCAN", "starting_structure": "a calculated one from the Alexandria database"}, "ground_state": {"method": "r²SCAN", "program": "dft", "energy_above_hull_meV_per_atom": 81, "magnetic_order": "none"}, "notes_on_the_results": {"notes": ["The conductivity isn't settled, since at 600 K the calculated widths of its phonons are on average 15.8% of their frequencies, counting none as over 100%, and we trust this perturbation theory only up to 8%. Without four-phonon scattering, whose calculated rates are unsure once they are so high, the mean width would be 9.4%. The fitted force constants give no imaginary phonon.", "The solution itself came to 1.37 W/(m K), as a mean over directions. That and the figures below may be far off, and count as no values. In our tests, crystals that were too anharmonic mostly came out at 0.4 to 0.9 times their measured conductivities, but CuI at 4 times. The force constants were fitted to the forces in 92 randomly displaced supercells, with Born charges found by perturbation theory with r²SCAN.", "By direction, the solution came to 1.47 W/(m K) along a, 1.27 along b and 1.35 along c, and its principal values are 1.27, 1.28 and 1.56. The lowest lies along b.", "The heat capacity is 2.44 MJ/(m³ K). In displacements as large as classical thermal motion's, the cubic forces are 21% of the harmonic ones. The strongest bonds set that figure, which says little of a loosely held atom. Over all the modes, most of which carry little heat, the phonons' widths are on average 15.8% of their frequencies, and would be 9.4% without four-phonon scattering. Four-phonon collisions make 35% of the scattering of those that carry the heat.", "Half of the heat is carried by phonons below 146 cm⁻¹, and nine tenths below 365, in a spectrum that reaches 568. Half is carried by free paths of over 0.75 nm, in modes that hold 4.2% of the heat capacity. Half is carried by phonons that are faster than 2.6 km/s, and half by those that live longer than 0.33 ps. These medians follow whichever modes still carry the heat, so more scattering can raise them.", "By frequency, in steps of 50 cm⁻¹ from zero, the shares of the heat are 21, 14, 17, 14, 11, 7, 5, 4 and 4%, with 4% above 450. By branch, counted from the lowest at each wavevector, the first 6 carry 15, 8, 7, 4, 6 and 6%, and the other 39 together 53%.", "These are the 8 modes with the largest shares of the heat on this mesh of 630 wavevectors, each with its number of equivalent wavevectors, its frequency, speed and lifetime, and their joint share: branch 1 at q = (0, 0, 1/7), ×2, 32 cm⁻¹, 4.8 km/s, 8.8 ps, 4.9%; branch 1 at q = (1/9, 0, 0), ×2, 28 cm⁻¹, 5.5 km/s, 5.5 ps, 3.1%; branch 3 at q = (1/9, 0, 0), ×2, 40 cm⁻¹, 7.0 km/s, 2.6 ps, 2.4%; branch 5 at q = (1/9, 1/5, 1/7), ×4, 93 cm⁻¹, 7.9 km/s, 1.1 ps, 2.1%; branch 1 at q = (1/9, 0, 1/7), ×2, 35 cm⁻¹, 4.0 km/s, 6.0 ps, 1.6%; branch 5 at q = (0, 2/5, 1/7), ×4, 96 cm⁻¹, 7.1 km/s, 0.74 ps, 1.0%; branch 2 at q = (1/9, 0, 1/7), ×2, 54 cm⁻¹, 5.4 km/s, 2.0 ps, 1.0%; branch 1 at q = (1/9, 1/5, −1/7), ×4, 41 cm⁻¹, 4.4 km/s, 1.5 ps, 0.9%. The modes nearest Γ also stand for the longer waves that the mesh misses, so their shares, and those of the lowest frequencies, depend on the mesh. The four-phonon rates are sampled at random, so the lifetime and share of a mode that is scattered mostly that way can be far off.", "It would be 58% higher without four-phonon scattering, the same with one isotope of each element, and the same by relaxation times, which treat every collision as resisting the flow. Tunnelling between modes gives 63% of it, or 0.86 W/(m K), which is left out of the shares of the heat above. Our own correction for the longest sound waves, which phono3py's mesh samples poorly, gives 3% of the conductivity. In grains of 100 nm, whose walls scatter every phonon, it is 1.34 W/(m K), or 98% as much. That includes 0.86 W/(m K) of tunnelling, which was calculated again with the walls' scattering added to the modes' widths. Of the heat in those grains, tunnelling aside, half is carried below 151 cm⁻¹ and nine tenths below 377, and the lowest three branches carry 27%. With tunnelling, the conductivity within such a grain is 1.44 W/(m K) along a, 1.26 along b and 1.31 along c. Tunnelling isn't calculated again for the mean values without four-phonon scattering and with one isotope of each element, but is held at 0.86 W/(m K).", "By the fitted force constants, the lowest optical mode at Γ is 79 cm⁻¹, with 87% of its kinetic energy on Ca (69% on Ca1 and 16% on Ca3); and the lowest mode of the waves that double the cell, at q = (1, 0, 1/2) ≡ (0, 1, 1/2), is 35 cm⁻¹, with 83% of its kinetic energy on Ca (56% on Ca1 and 27% on Ca3) and 17% on N (17% on N2). Under 40 cm⁻¹ the fit can be off by tens of cm⁻¹, and can hide a weak instability. A mode can be low because its atoms are heavy, so these shares needn't show which atom is held most loosely.", "At 600 K its phonons are strongly damped. Heat then also shifts their frequencies, which is left out, and can change the value by a third or more.", "A separate calculation of its harmonic spectrum, by frozen waves, found no imaginary mode at its own wavevectors."]}, "run_times": {"this_property": ["Drawing of randomly displaced supercells: 2 s on 4 vCPUs (Intel Xeon).", "r²SCAN single point, 88 runs: from 8 s (60 atoms, 6 k-points) to 58 s (75 atoms, 18 k-points) on 16 vCPUs, summing to 26 min.", "r²SCAN single point, 8 runs (45 atoms, 2×2×2 k-mesh): 16 to 32 s each on 4 vCPUs (Intel Xeon), summing to 3.2 min.", "r²SCAN DFPT permittivity and Born charges with their ground state (15 atoms, 81 k-points, further k-points of its own for the field's response): 55 s on 16 vCPUs (AMD EPYC).", "phono3py and FourPhonon, phonon Boltzmann transport with three-phonon scattering and randomly sampled four-phonon processes, after a fit of force constants to given forces (15 atoms, 630 three-phonon q-points): 6.6 min on 16 vCPUs (AMD EPYC).", "Together these used 9.0 vCPU-hours."]}}